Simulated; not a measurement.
{"series": "The intrinsic stacking fault on (1 1 1) in fcc Al, by biaxial strain", "what_changes": "the biaxial strain", "about": "These values are gathered from the members' own records, and the series may have further members that aren't given here. A pair of members is compared in the methods that have both. The methods disagree on it if two put it in opposite orders, each by more than any stated margin, and it's otherwise too close to tell if one is within that margin. Signs are counted likewise. A percentage is null where the mean size is within the margin. Agreement between methods doesn't show that they're right.", "quantities": [{"quantity": "the fault's energy, in mJ/m²", "methods_and_checks": [{"for": ["−2% of biaxial strain", "+2% of biaxial strain"], "about": "r²SCAN relaxed a member in the DFT code, with plane waves and PAW, and any other functional is a single point on that structure, scaled to its own volume but for HSE06 and TASK. The strain lies in the fault's plane, and the crystal is free along the normal. Against measured intrinsic faults in eight fcc metals, three of them from compilations, the median error was 7% (11 mJ/m²) in r²SCAN, 9% in PBEsol and 21% in RPBE. Other stackings weren't checked, nor any hcp metal but Co. The effect of strain or of carriers hasn't been checked against measurements."}, {"for": ["none"], "about": "r²SCAN relaxed a member in the DFT code, with plane waves and PAW, and any other functional is a single point on that structure, scaled to its own volume but for HSE06 and TASK. Against measured intrinsic faults in eight fcc metals, three of them from compilations, the median error was 7% (11 mJ/m²) in r²SCAN, 9% in PBEsol and 21% in RPBE. Other stackings weren't checked, nor any hcp metal but Co."}], "members": [{"member": "−2% of biaxial strain", "r2SCAN": 162.0, "PBEsol": 127.0, "RPBE": 119.0, "LDA": 133.0}, {"member": "none", "r2SCAN": 159.0, "PBEsol": 128.0, "RPBE": 121.0, "LDA": 135.0}, {"member": "+2% of biaxial strain", "r2SCAN": 161.0, "PBEsol": 130.0, "RPBE": 122.0, "LDA": 136.0}], "agreement": {"margin": 2.0, "all methods": {"on_each_member's_sign": {"agree": 3, "disagree": 0}, "on_each_pair's_order": {"agree": 0, "disagree": 0, "too_close_to_tell": 3}}, "PBEsol against r2SCAN": {"on_each_member's_sign": {"agree": 3, "disagree": 0}, "on_each_pair's_order": {"agree": 0, "disagree": 0, "too_close_to_tell": 3}, "mean_difference": -32.3, "mean_absolute_difference_as_percent_of_the_mean_size": 20.1, "mean_absolute_difference_in_changes_between_members_as_percent_of_their_mean_size": null}, "RPBE against r2SCAN": {"on_each_member's_sign": {"agree": 3, "disagree": 0}, "on_each_pair's_order": {"agree": 0, "disagree": 0, "too_close_to_tell": 3}, "mean_difference": -40.0, "mean_absolute_difference_as_percent_of_the_mean_size": 24.9, "mean_absolute_difference_in_changes_between_members_as_percent_of_their_mean_size": null}, "LDA against r2SCAN": {"on_each_member's_sign": {"agree": 3, "disagree": 0}, "on_each_pair's_order": {"agree": 0, "disagree": 0, "too_close_to_tell": 3}, "mean_difference": -26.0, "mean_absolute_difference_as_percent_of_the_mean_size": 16.2, "mean_absolute_difference_in_changes_between_members_as_percent_of_their_mean_size": null}}}]}